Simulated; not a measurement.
{"formula": "YCo2Si4", "space_group": "Pnma", "property": "optical response and colour of a metal", "method": {"name": "r²SCAN", "program": "dft", "known_error": "In our tests on 21 metals, its reflectance near 633 nm missed the measured one by 4 percentage points in the median, but by 19 to 28 in copper, TiN and AuAl₂, and in an earlier test by 38 in VN."}, "notes": ["The spectrum is that of independent particles, without local fields or spin–orbit coupling. The free electrons' damping isn't calculated, but taken as 0.1 eV. The transitions between bands are smeared by 0.1 eV, and their lifetimes, which would smooth peaks and dips, are left out.", "A reflectance is a flat surface's at normal incidence, and the colour is that of its mirror reflection in daylight. They and ε are means over polarisations. The film is free-standing and has that mean ε, and the sunlight is AM1.5G. The sphere is far smaller than the wavelength, and a value for a range is a mean over photon energy.", "The lowest plasmon is taken as the first energy at which ε₁ rises through zero with an ε₂ under 2, or under 5 if that zero is sharp. The strongest peak of energy loss can lie far higher. Over 8 eV ε₁ often grazes zero, so the plasmon can be many eV wide, and another zero could have counted. Its energy hasn't been tested against measurement.", "The remaining notes are on the crystal's structure and ground state.", "r²SCAN puts the magnetic metals Cr, Fe and Co too low in energy beside many of their compounds, so one that has been made can seem unstable, most of all where that element is among its competing phases."], "structure": {"cell": {"a": 16.148, "b": 3.885, "c": 6.185}, "sites": [["Y", "4c", 0.1406, 0.25, 0.0126], ["Co", "4c", 0.2112, 0.25, 0.4872], ["Co", "4c", 0.4658, 0.25, 0.2465], ["Si", "4c", 0.0656, 0.25, 0.529], ["Si", "4c", 0.2969, 0.25, 0.7881], ["Si", "4c", 0.3197, 0.25, 0.183], ["Si", "4c", 0.4739, 0.25, 0.634]], "relaxed_in": "r²SCAN", "starting_structure": "a calculated one from the Alexandria database"}, "values": {"unscreened_plasma_energy_of_free_electrons_eV": 3.23, "least_unscreened_plasma_energy_over_polarisations_eV": 1.61, "polarisation_of_plasmon_and_onset": "along b", "lowest_plasmon_eV": 19.06, "interband_onset_eV": null, "reflectance_percent": {"450 nm": 50, "550 nm": 51, "633 nm": 48, "650 nm": 47}, "permittivity_at_633_nm": {"ε1": 16, "ε2": 19}, "interband_ε2": {"0.5 eV": 31, "0.75 eV": 25, "1 eV": 17, "1.25 eV": 14, "1.5 eV": 15, "2 eV": 20, "3 eV": 17, "5 eV": 13}, "colour_CIELAB": {"L*": 76, "a*": -2, "b*": 0, "C*": 2}, "sunlight_absorbed_by_an_opaque_piece_percent": 50, "daylight_through_a_10_nm_film_percent": 19, "width_of_hyperbolic_range_eV": 0.0, "absorption_of_a_small_sphere_in_water_um2_per_um3": {"400 to 700 nm": 9.8, "700 to 1350 nm": 5.3}, "mean_interband_ε2_from_800_to_2500_nm": 19}, "ground_state": {"method": "r²SCAN", "program": "dft", "energy_above_hull_meV_per_atom": 92, "magnetic_order": "none"}, "notes_on_the_results": {"notes": ["The free electrons' plasma energy is 3.23 eV (1.6 along a, 4.9 along b and 2.1 along c). The plasmon is given for light polarised along b, where the crystal conducts best. That polarisation's ε₁ first rises through zero at 1.11 eV, but with an ε₂ of 10 that is too damped to count as a plasmon. The lowest zero that is sharp, or has little loss, is the plasmon at 19.06 eV.", "Up to 8 eV, the mean ε₂ of the transitions between bands has a local peak of 23 at 2.3 eV. For light polarised along b, the ε₂ of the transitions between bands is already over 1 at 0.3 eV, the lowest energy that is looked at, so no onset is given. A clear window, in which it stays under 1 just above the plasmon, is looked for only where the plasmon lies under 5 eV.", "At 633 nm, depending on the polarisation, it reflects 51% along a, 44% along b and 48% along c, a contrast of 7 points.", "Between 0.5 and 5 eV, a small sphere of it in water absorbs with its most prominent peak at 1.06 eV, where its cross-section for each volume is 6.5 μm² per μm³ and ε is −2.3 + 9.9i for the polarisation that absorbs most. By 5 eV that cross-section has risen further, to 36. The sphere's plasmon needs ε₁ near −3.5 and a small ε₂.", "From 0.3 eV, the lowest energy that is looked at, to 1.11 eV, ε₁ is negative for one polarisation and positive for another, and that is the widest of several such stretches. But to count as hyperbolic it has to be larger in size than ε₂ in both, and no such range is 0.05 eV wide. Within that stretch it comes nearest at 0.60 eV, where ε is 22 + 27i along a, −55 + 26i along b and 6.7 + 42i along c."]}, "run_times": {"this_property": ["r²SCAN single point with independent-particle optics (28 atoms, 160 k-points, 80-point k-mesh for the optics, 304 bands, k·p interpolation between the k-points): 2.3 min on 16 vCPUs (Intel Xeon)."]}}